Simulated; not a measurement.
{"material": "amorphous Sn₅₆In₄₄ oxide", "family": "amorphous oxide semiconductors", "design": {"base": "In", "second": "Sn", "second_percent": 56, "third": null, "third_percent": 0, "fourth": null, "fourth_percent": 0}, "nominal_atomic_percent": {"In": 15.83, "O": 64.03, "Sn": 20.14}, "method": "One cell of this glass, which learned potentials quenched from the melt and DFT then relaxed. One cell's values scatter about the glass's. Springs kept the hot anions from pairing. So fast a quench leaves more disorder than a real glass has, and the composition may really crystallise or unmix. VASP then calculated the cells in r²SCAN+rVV10 at one k-point, without spin. A cell counts as relaxed if no force is over 0.15 eV/Å. A learned potential proposes how the ions follow a strain or a field, and directions in which it slides are pinned. That can leave one cell's modulus a fifth too high. The moduli are Voigt's averages, an upper bound. Neighbours are counted within 1.32 times the cation's usual distance to its three nearest anions, and their means are over the cations. The mean bond length averages each kind of bond's median. The formation energy is from the elements' crystals and molecules, whose runs had their own cutoff and k-meshes, with no correction. The electrons' responses are plain r²SCAN's. ε∞ is from our DFT code, by perturbation theory on a 3×3×3 mesh, with the cells as VASP had relaxed them. The ions' part of κ is VASP's, with Born charges from a finite field at one k-point. The spectrum is VASP's, of independent electrons on a 3×3×3 mesh, with the empty bands raised by HSE06's shift. Tauc's line is fitted where α is 30,000 to 200,000 per cm, and no gap is given where it ends well below the cells' lowest transitions. The index is at 633 nm, from our DFT code's ε∞, with that spectrum's dispersion.", "check_against_measurements": {"summary": "Against measurements on dense films and bulk glasses of oxides and oxynitrides, this method's mean error, and its root-mean-square error in a change, were: density 1% low and 5% (45 cases); Young's modulus 18% low and 21% (29 cases); index 1% high and 3% (34 cases); dielectric constant κ 3% low and 37% (76 cases); Tauc gap 13% low and 23% (31 cases, and 1 with no value). Over amorphous materials of all sorts, they were 1% high and 2% for 50 bond lengths, and 1% high and 13% for 53 coordination numbers. No formation energy or thermal conductivity was compared. Those cases had ε∞ from VASP's finite field at one k-point, so the index and κ with our DFT code's ε∞ haven't been compared with measurements.", "properties": {"density": {"bar": "met", "least_change_taken_as_resolved": "12%"}, "Young's modulus": {"bar": "missed, with an error in a change of 21% (23% among films), against a bar of 11% and 64% for predicting no change", "least_change_taken_as_resolved": "26%"}, "refractive index": {"bar": "missed, with an error in a change of 4.1% among films, against a bar of 3.5% and 19% for predicting no change", "least_change_taken_as_resolved": "7%"}, "dielectric constant κ": {"bar": "missed, with an error in a change of 37% (45% among films), against a bar of 15% and 90% for predicting no change", "least_change_taken_as_resolved": "57%"}, "mean bond length": {"bar": "missed, with an error in a change of 2.7% among films, against a bar of 2% and 22% for predicting no change", "least_change_taken_as_resolved": "4%"}, "mean coordination number": {"bar": "missed, with an error in a change of 13% (15% among films), against a bar of 10% and 69% for predicting no change", "least_change_taken_as_resolved": "17%"}}}, "atoms_in_the_cell": {"In": 16, "O": 64, "Sn": 20}, "density_g_per_cm3": 6.688, "youngs_modulus_gpa": 124.859, "mean_coordination": 5.917, "mean_bond_length_angstrom": 2.116, "formation_energy_ev_per_atom": -1.768, "static_dielectric_constant": 15.065, "refractive_index": 2.149, "bulk_modulus_gpa": 114.264, "shear_modulus_gpa": 47.371, "electronic_dielectric_constant": 4.356, "hse06_gap_between_levels_at_gamma_ev": 2.152, "failures": [], "structure_from_the_learned_potential": {"cubic_cell_side_angstrom": 10.911, "positions_angstrom": {"In": [[1.252, 4.414, 2.891], [5.74, 3.103, 4.564], [1.852, 1.004, 1.045], [3.31, 0.287, 3.985], [2.337, 8.984, 9.573], [0.196, 9.981, 3.142], [7.809, 8.769, 9.106], [4.745, 6.107, 2.916], [0.429, 0.89, 8.18], [8.391, 4.756, 4.083], [0.466, 6.453, 10.783], [8.143, 2.931, 7.107], [3.02, 2.885, 6.608], [2.58, 8.028, 1.998], [9.025, 10.028, 5.817], [10.589, 7.624, 7.884]], "O": [[6.956, 1.841, 5.687], [1.959, 5.806, 1.331], [0.581, 7.554, 5.988], [1.16, 8.419, 0.411], [5.048, 1.746, 7.875], [2.397, 1.416, 7.88], [6.605, 2.991, 10.605], [8.517, 6.543, 5.241], [2.927, 10.678, 10.673], [3.615, 1.349, 2.098], [10.132, 4.906, 0.087], [8.768, 10.438, 9.914], [1.183, 7.545, 3.51], [7.15, 4.376, 8.308], [6.015, 7.537, 6.1], [8.386, 3.493, 2.383], [7.034, 4.46, 5.797], [4.053, 2.023, 5.053], [7.595, 0.653, 1.337], [9.598, 5.712, 7.509], [9.446, 3.319, 5.494], [6.92, 5.833, 0.802], [1.818, 4.645, 9.634], [10.364, 3.08, 8.149], [6.225, 9.817, 8.084], [0.095, 5.219, 4.545], [9.266, 2.212, 0.021], [1.459, 7.127, 8.939], [6.298, 4.812, 3.39], [2.973, 5.189, 4.012], [9.242, 6.283, 2.721], [10.103, 0.712, 6.521], [3.892, 7.747, 4.012], [1.801, 5.208, 6.763], [3.532, 9.958, 8.183], [0.424, 9.829, 8.998], [4.339, 7.307, 1.176], [9.729, 8.982, 4.244], [0.012, 2.663, 3.025], [2.18, 10.007, 2.471], [1.624, 3.172, 1.129], [3.904, 2.692, 10.062], [4.518, 5.235, 9.903], [1.275, 0.325, 4.574], [10.772, 0.195, 1.316], [1.126, 2.937, 5.79], [6.913, 8.353, 0.119], [4.556, 4.417, 1.568], [6.661, 7.03, 8.631], [9.492, 8.778, 1.586], [7.615, 1.284, 8.242], [9.453, 0.637, 3.752], [4.599, 10.007, 5.779], [4.192, 4.36, 7.509], [0.879, 1.62, 10.08], [6.031, 2.293, 2.639], [6.551, 7.633, 3.069], [4.111, 7.629, 9.232], [9.742, 7.763, 9.902], [5.111, 10.266, 3.115], [5.607, 0.437, 10.526], [8.864, 8.589, 7.294], [3.362, 7.225, 6.812], [7.09, 10.123, 5.299]], "Sn": [[2.966, 5.846, 8.325], [10.246, 7.104, 4.351], [7.981, 7.47, 1.666], [6.116, 0.39, 6.71], [3.082, 4.236, 0.278], [6.574, 3.909, 1.507], [9.28, 1.702, 2.021], [5.571, 6.907, 10.519], [7.446, 6.12, 6.939], [7.604, 1.155, 10.245], [5.444, 3.577, 8.972], [4.783, 8.544, 7.426], [10.866, 4.441, 6.551], [5.756, 8.835, 4.438], [5.482, 0.658, 1.649], [2.309, 6.753, 5.148], [3.841, 0.792, 9.234], [10.767, 1.743, 4.841], [10.843, 3.331, 10.158], [10.315, 9.548, 10.835]]}}, "structure_relaxed_by_dft": {"cubic_cell_side_angstrom": 10.914, "positions_angstrom": {"In": [[1.257, 4.407, 2.899], [5.739, 3.101, 4.559], [1.858, 1.007, 1.047], [3.31, 0.279, 3.984], [2.343, 8.978, 9.586], [0.191, 9.977, 3.136], [7.809, 8.768, 9.105], [4.747, 6.104, 2.924], [0.431, 0.881, 8.178], [8.395, 4.759, 4.077], [0.455, 6.464, 10.813], [8.149, 2.934, 7.11], [3.023, 2.883, 6.593], [2.59, 8.04, 2.006], [9.026, 10.03, 5.825], [10.603, 7.631, 7.89]], "O": [[6.952, 1.846, 5.688], [1.962, 5.808, 1.337], [0.588, 7.571, 5.991], [1.158, 8.432, 0.422], [5.045, 1.744, 7.872], [2.39, 1.433, 7.885], [6.601, 2.986, 10.607], [8.524, 6.545, 5.244], [2.929, 10.678, 10.679], [3.624, 1.348, 2.101], [10.137, 4.901, 0.097], [8.773, 10.441, 9.912], [1.185, 7.545, 3.51], [7.15, 4.375, 8.316], [6.012, 7.543, 6.102], [8.392, 3.489, 2.378], [7.021, 4.468, 5.801], [4.05, 2.02, 5.039], [7.605, 0.64, 1.336], [9.602, 5.716, 7.507], [9.447, 3.323, 5.486], [6.924, 5.837, 0.798], [1.814, 4.629, 9.634], [10.364, 3.087, 8.141], [6.219, 9.812, 8.088], [0.108, 5.231, 4.549], [9.265, 2.219, 0.012], [1.461, 7.117, 8.959], [6.307, 4.815, 3.389], [2.979, 5.18, 4.028], [9.255, 6.291, 2.712], [10.097, 0.721, 6.527], [3.888, 7.754, 4.019], [1.794, 5.216, 6.768], [3.505, 9.964, 8.173], [0.431, 9.825, 8.996], [4.344, 7.305, 1.177], [9.724, 8.986, 4.247], [0.008, 2.665, 3.024], [2.185, 10.014, 2.477], [1.64, 3.167, 1.149], [3.905, 2.69, 10.069], [4.52, 5.239, 9.906], [1.269, 0.322, 4.574], [10.773, 0.201, 1.315], [1.132, 2.943, 5.775], [6.911, 8.364, 0.123], [4.562, 4.417, 1.572], [6.667, 7.023, 8.635], [9.488, 8.794, 1.588], [7.618, 1.274, 8.233], [9.446, 0.634, 3.755], [4.592, 10.018, 5.78], [4.185, 4.358, 7.514], [0.873, 1.615, 10.084], [6.04, 2.289, 2.639], [6.566, 7.64, 3.078], [4.118, 7.643, 9.236], [9.739, 7.763, 9.911], [5.116, 10.25, 3.101], [5.606, 0.431, 10.523], [8.868, 8.586, 7.297], [3.36, 7.217, 6.814], [7.093, 10.125, 5.301]], "Sn": [[2.963, 5.838, 8.331], [10.251, 7.113, 4.353], [7.982, 7.479, 1.666], [6.128, 0.391, 6.721], [3.086, 4.233, 0.281], [6.58, 3.909, 1.503], [9.284, 1.698, 2.015], [5.575, 6.913, 10.518], [7.45, 6.129, 6.938], [7.604, 1.151, 10.241], [5.443, 3.577, 8.97], [4.767, 8.554, 7.42], [10.867, 4.441, 6.545], [5.758, 8.841, 4.443], [5.491, 0.654, 1.647], [2.306, 6.747, 5.152], [3.831, 0.794, 9.23], [10.766, 1.742, 4.841], [10.843, 3.335, 10.144], [10.322, 9.559, 10.835]]}}, "run_times": ["melt and quench on the learned potential PET-MAD-S 1.6, 6 runs (100 to 103 atoms): 2,362 to 6,273 s each on 16 vCPUs (AMD EPYC, Intel Xeon).", "r²SCAN response to a field in our DFT code, 4 runs (100 to 103 atoms): 27 to 35 s each on one H100."]}